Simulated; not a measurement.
{"formula": "MoPt2Ge2Si", "space_group": "Pmc2_1", "property": "Bader charges", "method": {"name": "r²SCAN, with Bader's analysis of the density", "program": "our DFT code", "known_error": "In our tests on over 100 crystals, our DFT code's and VASP's mean charges of an element differed by 0.01 e in the median, and by about 0.3 e at most, in perchlorates, where our DFT code's match a calculation with all the electrons."}, "notes": ["Sites are numbered by element in the order of the structure's list, and are given only where an element's atoms differ by 0.05 e or more.", "A Bader charge is not an oxidation state: in a salt it's usually smaller, and in an alloy it also counts how the atoms share the space.", "Our own script averages the atoms' charges, and gives any maximum of the density on a bond between two like atoms of a non-metal or metalloid to those atoms.", "Electrons between the atoms, as in an electride, count as an atom's unless the density has a maximum there.", "The values leave out spin–orbit coupling."], "structure": {"cell": {"a": 3.584, "b": 9.295, "c": 5.582}, "sites": [["Mo", "2a", 0, 0.1077, 0], ["Pt", "2a", 0, 0.2138, 0.4865], ["Pt", "2b", 0.5, 0.4654, 0.5002], ["Ge", "2a", 0, 0.3754, 0.8389], ["Ge", "2b", 0.5, 0.0637, 0.6745], ["Si", "2b", 0.5, 0.2785, 0.1901]], "relaxed_in": "r²SCAN", "starting_structure": "a calculated one from the Open Quantum Materials Database"}, "values": {"mean_charges_e": {"Mo": 0.52, "Pt": -0.84, "Ge": 0.26, "Si": 0.65}, "charges_of_unlike_sites_e": {"Pt1": -0.93, "Pt2": -0.75, "Ge1": 0.48, "Ge2": 0.03}, "mean_basin_volumes_Å3": {"Mo": 14.7, "Pt": 19.0, "Ge": 14.0, "Si": 12.1}}, "ground_state": {"method": "r²SCAN", "program": "our DFT code", "energy_above_hull_meV_per_atom": 8, "magnetic_order": "none"}, "run_times": {"this_property": ["Our DFT code, r²SCAN single point with Bader charges (12 atoms, 462 k-points): 97 s on 4 vCPUs (Intel Xeon)."]}}